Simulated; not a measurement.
{"material": "amorphous Hf₆₅Ta₂₅Zr₁₀ oxide", "nominal_atomic_percent": {"Hf": 20.8, "O": 68.0, "Ta": 8.0, "Zr": 3.2}, "how_its_cells_were_made": "The learned potential PET-MAD-S 1.6 cooled 6 melts of about 100 atoms (starting temperature 4300 to 4500 K) at 95 to 99 K/ps, with its pressure corrected to DFT's, to 45% of their starting temperature, and then to 300 K in a few ps. VASP, in r²SCAN+rVV10 without spin, then relaxed each glass's atoms and volume at 0 K. Springs kept the hot anions from pairing. So fast a quench leaves more disorder than a real glass has, and the composition may really crystallise or unmix.", "cell": "Number 5 of 6. One cell's values scatter about the glass's.", "atoms_in_the_cell": {"Hf": 21, "O": 68, "Ta": 8, "Zr": 3}, "structure": {"method": "A learned potential's quench, last relaxed in r²SCAN+rVV10 by our DFT code.", "cubic_cell_side_angstrom": 10.778, "positions_angstrom": {"Hf": [[2.13, 6.78, 6.63], [6.34, 8.72, 4.5], [7.94, 3.12, 0.62], [3.44, 3.05, 6.19], [0.17, 4.2, 6.64], [7.96, 8.42, 0.5], [6.84, 1.15, 6.07], [3.89, 5.7, 4.02], [9.01, 6.65, 5.79], [9.12, 3.82, 3.97], [1.8, 7.36, 10.63], [3.79, 0.29, 4.0], [0.04, 3.4, 9.79], [5.71, 0.64, 1.17], [5.84, 3.18, 3.77], [5.62, 2.94, 8.96], [10.69, 8.72, 8.57], [5.4, 5.94, 9.84], [1.0, 1.02, 7.37], [7.19, 6.12, 2.64], [8.7, 0.9, 8.71]], "O": [[3.03, 5.63, 2.04], [8.28, 6.5, 0.95], [5.22, 10.06, 2.77], [7.55, 2.63, 4.71], [1.28, 4.99, 10.53], [2.59, 9.54, 3.29], [6.47, 8.3, 6.61], [2.1, 3.07, 1.48], [10.76, 8.63, 4.3], [1.34, 7.26, 8.52], [7.76, 9.93, 9.17], [3.0, 0.78, 6.04], [9.69, 8.46, 6.84], [9.36, 1.88, 10.46], [6.49, 1.89, 10.5], [1.98, 1.25, 3.7], [10.21, 2.63, 2.54], [3.43, 6.18, 10.19], [3.32, 8.39, 0.81], [4.64, 9.74, 5.26], [7.03, 7.43, 9.64], [4.72, 7.56, 3.4], [5.45, 4.96, 2.91], [2.94, 3.77, 4.09], [7.94, 6.17, 7.48], [9.74, 0.14, 3.64], [0.84, 7.49, 1.63], [2.36, 4.78, 6.91], [9.09, 4.43, 5.9], [4.55, 3.93, 10.54], [4.93, 1.81, 2.64], [10.26, 4.92, 8.52], [8.94, 5.79, 3.71], [1.55, 2.1, 9.64], [0.32, 3.95, 4.46], [9.61, 7.69, 9.85], [7.05, 4.52, 10.08], [1.26, 9.21, 10.16], [9.44, 4.37, 0.13], [8.39, 8.32, 4.78], [6.73, 6.51, 4.77], [5.8, 10.67, 7.31], [8.66, 0.38, 6.71], [4.5, 9.42, 8.87], [7.79, 1.33, 1.79], [9.22, 9.83, 1.04], [2.07, 6.74, 4.38], [0.2, 6.23, 6.17], [4.07, 6.62, 5.86], [10.27, 2.46, 7.94], [5.11, 7.13, 8.26], [7.59, 3.94, 2.44], [6.12, 9.48, 0.47], [1.44, 2.63, 6.27], [10.49, 10.73, 8.71], [4.14, 2.34, 7.88], [0.68, 0.6, 1.19], [3.91, 0.58, 0.38], [5.03, 4.34, 5.38], [7.35, 10.49, 4.76], [5.5, 4.7, 8.09], [5.63, 6.73, 0.97], [0.28, 10.6, 6.03], [7.21, 2.17, 7.89], [7.08, 8.2, 2.5], [5.04, 1.81, 5.16], [2.66, 8.74, 6.71], [2.44, 0.04, 8.4]], "Ta": [[9.41, 9.91, 5.29], [1.39, 8.13, 3.3], [1.4, 2.87, 3.23], [3.78, 10.13, 7.12], [4.92, 8.36, 1.68], [2.93, 4.55, 0.57], [6.23, 8.88, 8.4], [9.69, 0.66, 1.86]], "Zr": [[5.87, 6.08, 6.63], [2.07, 0.33, 10.49], [8.69, 5.85, 9.54]]}}, "density": {"method": "The volume that VASP's r²SCAN+rVV10 gave after the learned potential's quench.", "known_error": "It was 4% from the measured density (root mean square) in 45 oxide glasses and dense films.", "g_per_cm3": 8.7}, "thermal_conductivity": {"method": "Calculated by the harmonic theory of Allen and Feldman, in r²SCAN+rVV10 without spin, by our plane-wave PAW DFT code. That relaxed the cell's atoms again at its volume, to 0.003 eV/Å, and found its force constants by perturbation theory, at 500 eV and Γ. They were interpolated to 4×4×4 wavevectors, with the long-ranged forces of the Born charges. A mode's diffusivity sums its couplings to the others by the heat flux, and we gave that sum's delta function a Gaussian's standard deviation of 1.1 meV, which is four spacings of the lower half of the modes. The modes have Bose–Einstein statistics, and the structure is frozen at every temperature. Anharmonicity, the long free paths of sound waves, any electrons' heat and a film's interfaces are left out.", "known_error": "It usually reads low, and it failed its check on films. For about 55 bulk oxide glasses at room temperature, it gave a median 0.8 of the measured value, and 0.65 to 1.1 for eight in ten. About a quarter of those were measured as diffusivities, which we multiplied by our own heat capacities. For 19 oxide and nitride films the median was 0.8 too, but that range was 0.5 to 1.6, and it predicted the changes between one laboratory's films no better than assuming none. In–Zn and In–Ga–Zn oxides read 0.45 to 0.75, and no oxide of Hf or Zr could be checked. Other temperatures are nearly unchecked, and the cold values can be much lower still, as Si₃N₄'s was at 100 K.", "at_300_k_w_per_m_k": 0.808, "along_x_y_and_z_at_300_k_w_per_m_k": [0.805, 0.835, 0.782], "by_temperature_w_per_m_k": {"100 K": 0.396, "150 K": 0.547, "200 K": 0.662, "250 K": 0.746, "300 K": 0.808, "400 K": 0.885, "500 K": 0.929, "600 K": 0.955}}, "dielectric_response": {"method": "Perturbation theory in r²SCAN+rVV10 by our DFT code, on a shifted 2×2×2 mesh, with the ions' part from the harmonic modes at Γ. One soft mode can dominate that part in a cell.", "known_error": "These weren't themselves checked against measurements. In 356 oxide cells both constants were a median 2% above those of a method in VASP, whose static constant erred by about 25% against measured oxides. That one was 1.6 to 1.8 times too high for five of nine films with much La or Zr, and only 0.4 to 0.6 of the four highest measured constants, those of Nb₂O₅, SrTa₂O₆, LaLuO₃ and a bismuth borate.", "electronic_dielectric_constant": 4.43, "static_dielectric_constant": 18.4, "mean_born_charges_e": {"Hf": 5.09, "O": -2.48, "Ta": 5.7, "Zr": 5.37}}, "run_times": ["r²SCAN+rVV10 relaxation, perturbation theory with a field and Allen–Feldman sums in our DFT code (100 atoms): 788 s on 16 vCPUs (AMD EPYC)."]}